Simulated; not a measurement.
{"formula": "CsAgI2Br6", "space_group": "P1", "property": "relaxed structure and formation energy", "method": {"name": "r²SCAN+rVV10", "program": "dft", "known_error": "On layered crystals in our tests, it missed measured formation enthalpies by 0.08 eV per atom and volumes by 1.9% on average. Its competing phases and elements may have used any of our builds. Put on one zero, their energies agreed within 0.13 meV per atom in nine of ten, but about one magnetic run in fifty ended in another state."}, "notes": ["DFT took every step of the relaxation. No distortion of lower symmetry was looked for, except any that an order of spins or orbitals brings, so the crystal may be unstable against one.", "The values with spin–orbit coupling rest on a further run, with no atom moved. All the others leave it out.", "The hull is built from a list of measured and predicted phases of these elements, in the same method. Most of those were relaxed by a learned potential and then loosely by DFT, which in a few left the potential's cell as it was.", "In our tests the cohesive energies of 22 transition metals missed by 0.4 eV per atom on average, and a compound carries its elements' errors in proportion.", "A label such as I1 counts that element's sites, in the structure's order.", "The formation energy is relative to bcc Cs, fcc Ag, solid I₂ and solid Br₂.", "Our list of phases has no other structure of this formula, so none was compared.", "r²SCAN+rVV10 puts Cu's and Ag's filled d levels too high, so such a compound's gap is typically 1 to 2 eV too narrow, and can close.", "With spin–orbit coupling a gap in r²SCAN+rVV10 is usually too narrow, so it needn't be nearer the real one than the gap without."], "caution": "Some of these results are doubtful; see the notes after them.", "values": {"formation_energy_eV_per_atom": -0.513, "energy_above_hull_meV_per_atom": 68, "cohesive_energy_eV_per_atom": 2.09, "band_gap_eV": 1.34, "gap_is_direct": false, "least_direct_gap_eV": 1.43, "density_g_per_cm3": 4.42, "volume_Å3_per_atom": 36.56, "magnetic_order": "none", "formation_energy_with_spin_orbit_eV_per_atom": -0.512, "band_gap_with_spin_orbit_eV": 1.2, "least_direct_gap_with_spin_orbit_eV": 1.3, "dimensions_of_bonding": 2, "is_polar": true, "nearest_neighbours_Å": {"Br–Br": 2.45, "Ag–Br": 2.63, "I–Br": 2.66, "Cs–Br": 3.63}, "neighbours": {"Cs": "6 Br at 3.63 to 4.05 Å and 3 I (1 at 3.81, 1 at 3.97 and 1 at 4.11 Å) [1 more Br at 4.37 Å]", "Ag": "5 Br (4 at 2.63 to 2.85 and 1 at 3.54 Å) [distorted AgBr₅ trigonal bipyramid; 2 more Br at 4.04 to 4.05 Å]", "I1": "2 Br at 2.66 and 2.76 Å (171° apart) and 2 Cs at 3.81 and 4.11 Å", "I2": "2 Br at 2.72 and 2.75 Å (176° apart) and 1 Cs at 3.97 Å", "Br1, Br2 and Br3": "1 Ag at 2.63 to 2.67 Å, 1 I at 2.66 to 2.75 Å (Ag–Br–I 102 to 126°) and 1 Cs at 3.67 to 3.92 Å", "Br4": "1 Br at 2.45 Å and 2 Ag at 2.85 and 3.54 Å", "Br5": "2 Br at 2.45 and 2.71 Å (175° apart) and 2 Cs at 3.83 and 4.05 Å", "Br6": "1 Br at 2.71 Å, 1 I at 2.76 Å (Br–Br–I 105°) and 1 Cs at 3.63 Å"}, "lowest_mixture_of_other_formulas": [{"formula": "CsAgBr3", "space_group": "Pm-3m", "share_of_atoms": 0.5, "formation_energy_eV_per_atom": -1.103, "structure_is_from": "the Materials Project"}, {"formula": "IBr", "space_group": "Cmcm", "share_of_atoms": 0.3, "formation_energy_eV_per_atom": -0.07, "structure_is_from": "the Materials Project"}, {"formula": "IBr3", "space_group": "P-1", "share_of_atoms": 0.2, "formation_energy_eV_per_atom": -0.043, "structure_is_by_analogy": true}], "energy_above_that_mixture_meV_per_atom": 68, "lower_form_from_a_second_start": {"space_group": "P1", "cell": {"a": 7.104, "b": 8.367, "c": 8.881, "alpha": 52.89, "beta": 61.12, "gamma": 78.93}, "sites": [["Cs", "1a", 0, 0, 0], ["Ag", "1a", -0.0635, 0.7392, 0.7152], ["I", "1a", 0.3769, 0.137, 1.1201], ["I", "1a", 0.4545, 0.534, 0.3306], ["Br", "1a", -0.1197, 0.5117, 1.1155], ["Br", "1a", 0.1269, 0.1123, 0.4851], ["Br", "1a", 0.0261, 0.5458, 0.5369], ["Br", "1a", 0.5045, 0.6702, 0.5514], ["Br", "1a", 0.5315, -0.1892, 0.717], ["Br", "1a", 0.6032, 0.1184, 0.7893]]}}, "structure": {"cell": {"a": 6.392, "b": 8.347, "c": 8.354, "alpha": 58.79, "beta": 73.87, "gamma": 84.43}, "sites": [["Cs", "1a", 0, 0, 0], ["Ag", "1a", 0.1316, 0.7453, 0.6632], ["I", "1a", 0.4022, 0.2044, 1.1189], ["I", "1a", 0.5463, 0.5903, 0.2321], ["Br", "1a", -0.049, 0.5459, 1.0389], ["Br", "1a", 0.1302, 0.1186, 0.4622], ["Br", "1a", 0.1406, 0.6055, 0.4399], ["Br", "1a", 0.5789, 0.7557, 0.6558], ["Br", "1a", 0.5834, 0.0219, 0.702], ["Br", "1a", 0.6257, 0.3196, 0.7397]], "relaxed_in": "r²SCAN+rVV10", "before_relaxation": {"source": "a calculated one from the Alexandria database", "space_group": "P1", "cell": {"a": 7.502, "b": 8.542, "c": 8.634, "alpha": 62.93, "beta": 66.38, "gamma": 82.2}, "sites": [["Cs", "1a", 0, 0, 0], ["Ag", "1a", 0.2313, 0.7937, 0.488], ["I", "1a", 0.4897, 0.2163, 0.9369], ["I", "1a", 0.6432, 0.6348, 0.0623], ["Br", "1a", 0.0362, 0.6305, 0.8608], ["Br", "1a", 0.209, 0.1426, 0.2792], ["Br", "1a", 0.2555, 0.6299, 0.2778], ["Br", "1a", 0.6076, 0.7777, 0.4841], ["Br", "1a", 0.673, 0.0284, 0.5323], ["Br", "1a", 0.769, 0.2863, 0.5825]]}}, "notes_on_the_results": {"notes": ["The crystal's relaxation moved far from the starting structure.", "Through its 5 Br, Ag shares corners with 2 Ag (Ag–Br–Ag 177°). That count leaves out Cs and I.", "The strongest bonds, judged by their lengths, form layers, and the shortest contact between those is Br–Br at 3.33 Å.", "Started from a learned potential's guess instead, DFT relaxes the crystal into another form, with space group P1 and 36.49 Å³ per atom, which is 8 meV per atom lower, and which the energy above the hull doesn't count.", "Neighbours in that form: Cs has 8 Br at 3.71 to 4.05 Å and 2 I at 3.88 and 4.12 Å [2 more I at 4.45 to 4.55 Å]. Ag has 4 Br at 2.65 to 2.82 Å [AgBr₄, with angles of 92 to 121°]. I1 has 2 Br at 2.67 and 2.73 Å (174° apart) and 2 Cs at 3.88 and 4.12 Å. I2 has 3 Br (1 at 2.71, 1 at 2.73 and 1 at 2.97 Å). Br1 and Br2 have 1 Ag at 2.65 to 2.68 Å, 1 I at 2.73 Å (Ag–Br–I 94 to 101°) and 1 Cs at 3.71 to 3.73 Å. Br3 has 1 Ag at 2.69 Å, 1 I at 2.71 Å (Ag–Br–I 115°) and 2 Cs at 3.84 and 3.99 Å. Br4 has 1 Br at 2.46 Å, 1 I at 2.97 Å (Br–Br–I 175°) and 1 Cs at 3.84 Å. Br5 has 1 Br at 2.46 Å, 1 Ag at 2.82 Å (Br–Br–Ag 106°) and 1 Cs at 4.05 Å. Br6 has 1 I at 2.67 Å and 2 Cs at 3.77 and 3.81 Å.", "The other values and the later notes are of the crystal, and not of that form.", "No moments survive from a start with parallel spins.", "The band gap is indirect, from Γ to the zone-boundary point k = (0, 0.5, 0.5). The least direct gap lies at the zone-boundary point k = (0.5, 0.5, 0.5). Here k is in the reciprocal axes of the conventional cell."]}, "run_times": {"relaxation_and_ground_state": ["The learned potential PET-MAD, first guess at the structure, which DFT may not use (10 atoms): 21 s on 4 vCPUs (Intel Xeon).", "r²SCAN+rVV10 single point, 2 runs (10 atoms, 3×3×3 k-mesh, spin-polarised): 8 s each on 16 vCPUs (Intel Xeon).", "r²SCAN+rVV10 single point (10 atoms, 3×3×3 k-mesh): 17 s on 4 vCPUs (Intel Xeon).", "r²SCAN+rVV10 relaxation, 7 runs (10 atoms): from 8 s (36 k-points, 2 steps) to 48 s (120 k-points, 9 steps) on 16 vCPUs (Intel Xeon), summing to 2.8 min.", "r²SCAN+rVV10 single point with band energies, 3 runs (10 atoms, 36 k-points): from 15 s (bands at 30 k-points) to 28 s (bands at 112 k-points) on 16 vCPUs (Intel Xeon), summing to 66 s.", "r²SCAN+rVV10 single point with band energies, 2 runs (10 atoms, 36 k-points, bands at 15 k-points): 16 to 24 s each on 4 vCPUs (Intel Xeon).", "r²SCAN+rVV10+SOC single point with band energies, 2 runs (10 atoms, 3×3×3 k-mesh): 22 s (bands at 13 k-points) and 27 s (with a search for the band edges over many further k-points) on 16 vCPUs (Intel Xeon).", "Together these used 85 vCPU-minutes."]}}